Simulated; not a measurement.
{"formula": "Sc6Bi2As", "space_group": "P-62m", "property": "relaxed structure and formation energy", "method": {"name": "r²SCAN", "program": "our DFT code", "known_error": "On compounds other than oxides and halides in our tests, it missed measured formation enthalpies by 0.06 eV per atom and volumes by 1.6% on average. Its competing phases and elements may have used any of our builds. Put on one zero, their energies agreed within 0.13 meV per atom in nine of ten, but about one magnetic run in fifty ended in another state."}, "notes": ["A learned potential took the relaxation's first steps, and DFT finished it. No distortion of lower symmetry was looked for, except any that an order of spins or orbitals brings, so the crystal may be unstable against one.", "The values with spin–orbit coupling rest on a further run, with no atom moved and the spins started along c. All the others leave it out. In our tests on six compounds, our DFT code and VASP differed by 0.01 eV per atom on average in the coupling's effect on the formation energy.", "The hull is built from a list of measured and predicted phases of these elements, in the same method. Most of those were relaxed by a learned potential and then loosely by DFT, which in a few left the potential's cell as it was.", "In our tests the cohesive energies of 22 transition metals missed by 0.4 eV per atom on average, and a compound carries its elements' errors in proportion.", "Without spin–orbit coupling, which lowers free atoms of Tl, Pb, Bi and Po, the cohesive energy is too high.", "The states at the Fermi level are averaged over about 0.1 eV.", "A label such as Sc1 counts that element's sites, in the structure's order.", "Our list of phases has no other structure of this formula, so none was compared."], "caution": "Some of these results are doubtful; see the notes after them.", "values": {"formation_energy_eV_per_atom": -0.789, "energy_above_hull_meV_per_atom": 20, "cohesive_energy_eV_per_atom": 4.3, "band_gap_eV": 0.0, "states_at_fermi_level_per_eV_per_atom": 0.55, "unenhanced_sommerfeld_coefficient_mJ_per_K2_per_mol_of_atoms": 1.3, "density_g_per_cm3": 6.14, "volume_Å3_per_atom": 22.9, "magnetic_order": "antiferromagnetic", "kind_of_order_is_decided_in_this_method": true, "net_moment_μB_per_formula_unit": 0.0, "formation_energy_with_spin_orbit_eV_per_atom": -0.77, "band_gap_with_spin_orbit_eV": 0.0, "states_at_fermi_level_with_spin_orbit_per_eV_per_atom": 0.56, "dimensions_of_bonding": 3, "is_polar": false, "nearest_neighbours_Å": {"Sc–As": 2.74, "Sc–Bi": 2.98}, "neighbours": {"Sc1": "2 As at 2.74 Å, 2 Bi at 2.98 Å and 8 Sc (2 at 3.24, 4 at 3.30 and 2 at 3.47 Å)", "Sc2": "1 As at 3.00 Å, 4 Bi at 3.11 Å and 6 Sc (4 at 3.30 and 2 at 3.47 Å)", "Bi": "9 Sc (3 at 2.98 and 6 at 3.11 Å)", "As": "9 Sc (6 at 2.74 and 3 at 3.00 Å) [AsSc₉ tricapped trigonal prism]"}, "lowest_mixture_of_other_formulas": [{"formula": "Sc2Bi", "space_group": "P4/nmm", "share_of_atoms": 0.667, "formation_energy_eV_per_atom": -0.66, "structure_is_by_analogy": true}, {"formula": "Sc7As3", "space_group": "I4/mcm", "share_of_atoms": 0.185, "formation_energy_eV_per_atom": -0.996, "structure_is_from": "the Materials Project"}, {"formula": "Sc5As3", "space_group": "Pnma", "share_of_atoms": 0.148, "formation_energy_eV_per_atom": -1.244, "structure_is_from": "the Materials Project"}], "energy_above_that_mixture_meV_per_atom": 20}, "structure": {"cell": {"a": 7.714, "c": 4}, "sites": [["Sc", "3f", 0.2425, 0, 0], ["Sc", "3g", 0.6107, 0, 0.5], ["Bi", "2c", "1/3", "2/3", 0], ["As", "1b", 0, 0, 0.5]], "relaxed_in": "r²SCAN", "before_relaxation": {"source": "a calculated one from the Alexandria database", "space_group": "P-62m", "cell": {"a": 7.765, "c": 3.984}, "sites": [["Sc", "3f", 0.2421, 0, 0], ["Sc", "3g", 0.6108, 0, 0.5], ["Bi", "2c", "1/3", "2/3", 0], ["As", "1b", 0, 0, 0.5]]}}, "notes_on_the_results": {"notes": ["The formation energy is relative to hcp Sc (ferromagnetic in r²SCAN, unlike the real metal; the moments lower that metal by about 40 meV per Sc atom), rhombohedral Bi and black As (not its usual form).", "DFT often gives a metal weak moments that the real one lacks, so this one's may not be real."]}, "run_times": {"relaxation_and_ground_state": ["The learned potential PET-MAD, first guess at the structure, which DFT may not use (9 atoms): 12 s on 4 vCPUs (AMD EPYC).", "Our DFT code, r²SCAN single point, 9 runs (9 atoms): from 10 s (250 k-points, light settings) to 95 s (250 k-points, spin-polarised, light settings) on 4 vCPUs (AMD EPYC), summing to 5.1 min.", "Our DFT code, r²SCAN single point, 4 runs (18 atoms, spin-polarised): from 21 s (5×5×5 k-mesh, light settings) to 56 s (7×7×7 k-mesh) on 16 vCPUs (AMD EPYC), summing to 2.4 min.", "Our DFT code, r²SCAN relaxation (9 atoms, 250 k-points, 5 steps): 27 s on 4 vCPUs (AMD EPYC).", "Our DFT code, r²SCAN relaxation (18 atoms, 5×5×5 k-mesh, spin-polarised, 5 steps): 54 s on 16 vCPUs (AMD EPYC).", "Our DFT code, r²SCAN single point with band energies (18 atoms, 7×7×7 k-mesh, bands at 98 k-points, spin-polarised): 2.2 min on 16 vCPUs (AMD EPYC).", "Our DFT code, r²SCAN single point with density of states (18 atoms, 48 k-points, 384-point k-mesh for the density of states, spin-polarised): 47 s on 16 vCPUs (AMD EPYC).", "Our DFT code, r²SCAN+SOC single point with density of states (18 atoms, 48 k-points, 384-point k-mesh for the density of states): 1.8 min on 16 vCPUs (AMD EPYC).", "Together these used 2.5 vCPU-hours."]}}